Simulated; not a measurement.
{"formula": "Pb2HoAl3O8", "space_group": "Pn-3m", "property": "point defect", "of": {"defect": "O vacancy", "site_is_one_of": [["O", "8e", 0.1375, 0.1375, 0.1375], ["O", "24k", 0.0908, 0.0908, 0.7654]]}, "method": {"name": "r²SCAN supercell at one k-point, searched from several starting structures in PBEsol, corrected for its size, and set against HSE06's band edges", "program": "VASP 6.6.1, with our DFT code for the band edges and the permittivity, and pydefect 0.10.1 for the correction", "known_error": "Seven anion vacancies' levels were 0.6 eV from measured ones on average; formation energies were 0.5 eV off for Schottky and Frenkel pairs, nearly all in halides, and a like calculation of neutral oxygen vacancies was 0.8 eV off."}, "notes": ["The remaining notes are on the crystal's structure and ground state.", "Ho is calculated as trivalent, with its 4f electrons held in the core, so their moment and levels are left out. Its PAW file is pslibrary's, regenerated with an added f projector that was set by agreement with VASP.", "The gap in r²SCAN is usually too narrow, but the 4f levels that are left out, above all Pr's and Tb's, can really lie inside a wide gap, and make the real one narrower still.", "With spin–orbit coupling a gap in r²SCAN is usually too narrow, so it needn't be nearer the real one than the gap without.", "The ground state's values with spin–orbit coupling are our DFT code's without it, plus the changes that VASP finds in r²SCAN, since our DFT code can't add it with our PAW files that hold 4f electrons in the core."], "caution": "Some of these results are doubtful; see the notes after them.", "values": {"stable_charges": null, "transition_levels": null, "formation_energy_with_fermi_level_at_valence_band_top_eV": null, "formation_energy_with_fermi_level_in_mid_gap_eV": null}, "structure": {"origin_choice": 2, "cell": {"a": 9.429}, "sites": [["Pb", "8e", 0.3841, 0.3841, 0.3841], ["Ho", "4b", 0, 0, 0], ["Al", "12f", 0.5, 0.25, 0.75], ["O", "8e", 0.1375, 0.1375, 0.1375], ["O", "24k", 0.0908, 0.0908, 0.7654]], "relaxed_in": "r²SCAN", "starting_structure": "a measured one from the Crystallography Open Database"}, "ground_state": {"method": "r²SCAN", "program": "our DFT code", "energy_above_hull_meV_per_atom": 43, "magnetic_order_without_4f_moments": "none"}, "notes_on_the_results": {"notes": ["By its imaginary polar vibration the perfect crystal would distort at 0 K, and these numbers are for the undistorted form.", "Charges from +2 to 0 were calculated, in a supercell of 112 atoms whose images lie 13.3 Å apart. There, at one mean-value k-point, away from Γ, VASP relaxed five defect structures with PBEsol, and then, with r²SCAN, the best at each charge that the defect held. A relaxation stops, often at its first step in the second functional, once it is predicted to gain under 4 meV more in the first or 8 meV in the second, and that gain is counted. One that runs out of steps may have up to 50 meV left. The size correction (after Kumagai and Oba) uses a static permittivity taken as 18.7. In our DFT code's perturbation theory with r²SCAN a polar vibration is imaginary, at 27i cm⁻¹, so the crystal has no static permittivity of its own, and that vibration is taken as real and very soft.", "The band edges are HSE06's, by our DFT code, 4.1 eV apart. Aligned by the mean electrostatic potential, HSE06's valence-band top lies 0.47 eV below r²SCAN's, and its conduction-band bottom 0.24 eV above r²SCAN's, whose gap is 3.37 eV with the supercell's settings. These values leave out spin–orbit coupling, which narrows the ground state's gap by 0.46 eV. The 4f electrons of Ho are held in the core, so any band edge, level or trapping that they would bring is left out. Unless it is said below, a deep level stays put while those edges move, so its depth changes by that edge's shift.", "The defect's levels aren't settled, since at a charge of +2 and 0 the whole cell rearranged. Started from the same rearrangement, the perfect supercell falls by 1.34 eV in PBEsol, so at the search's rough settings the crystal itself isn't stable.", "These further numbers aren't settled. States at a charge of +2 and 0 aren't counted, since the whole cell rearranged. If they are counted, then by r²SCAN's own states, at +2 and 0, (+2/0) lies 1.80 eV below the conduction-band bottom. A rearranged cell's energy may include the 1.34 eV that the perfect supercell gains too. The formation energy in mid-gap is then 0.25 eV, under the conditions of growth that favour the defect most.", "The remaining notes are on the crystal's structure and ground state.", "The ground state's band edges weren't searched for again with spin–orbit coupling, so its gap with that may be too wide."]}, "run_times": {"this_property": ["Our DFT code, r²SCAN single point (56 atoms, 3×3×3 k-mesh): 18 s on 4 vCPUs (AMD EPYC).", "Our DFT code, HSE06 single point with band energies (56 atoms, 2×2×2 k-mesh, bands at 1 k-point): 3.1 min on 32 vCPUs (Intel Xeon).", "Our DFT code, r²SCAN single point with band energies (56 atoms, 3×3×3 k-mesh, bands at 4 k-points): 8 s on 16 vCPUs (AMD EPYC).", "Our DFT code, r²SCAN DFPT Γ-point phonons, permittivity and Born charges with their ground state (56 atoms, 3×3×3 k-mesh): 36 min on 16 vCPUs (AMD EPYC).", "pydefect, finite-size charge corrections, 4 runs: 2 to 3 s each on 4 vCPUs, summing to 9 s.", "Its runs, timed or not, include those on the perfect crystal, and any on an element, but not those behind its hull of competing phases."]}}